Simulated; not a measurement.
{"material": "amorphous SiO₂/largely crystalline HfO₂ with an oxide layer of Tm, at 3.6×10¹⁴ cations/cm²", "family": "thinner and thicker dipole layers between amorphous silica and largely crystalline hafnia", "design": {"dopant": "Tm", "codopant": null, "share": 50, "cations": 4}, "added_cations_1e14_per_cm2": {"Tm": 3.63}, "method": "Learned potentials made this structure. NEP89 quenched the two films, and PET-MAD relaxed them, and then, with every mass set to 25 u, melted the middle of the stack at 5000 K, held it at 3200 K for 4.5 ps, cooled it to 1400 K in 9 ps and then to 100 K, and relaxed it. r²SCAN in our DFT code at 500 eV (PAW, Γ point, dipole correction) then relaxed it for up to 12 steps, towards 0.12 eV/Å. Atoms tagged 0 stayed where the potentials put them, and those tagged 2 moved as one body. The undoped stacks' and crystalline oxides' values were calculated beforehand in our DFT code, with the same PAW files. A threshold shift is the vacuum step of a blank, which is the same stack with a layer of HfO₂, less this stack's. The learned potential is poor for open 4f shells, so it melted Lu in place of Tm, and only the DFT relaxation tells the two apart. There Tm is trivalent, with its 4f electrons held in the core, so their levels are left out of the gap. The blank's layer has as many cations as this one. What HSE06 adds to the blank is taken from a blank with eight. No cell was tested for whether bonds still join the silica to the hafnia.", "check_against_measurements": "At this dose the method failed its check. With La, Al and Y, mean shifts from the blank were 0.165 V off, where predicting no shift gives 0.166, though the three came out in the measured order. From the stack with no layer, which wasn't the check's zero, they were 0.05 V off. The measured values were interpolated or scaled from other doses, and the other elements and quantities are unchecked at this one. No measured shift was compared for Tm.", "limits": "There is no silicon channel, gate metal or fixed charge, and the layer was put at the interface by hand. The potentials have no explicit long-range electrostatics. PET-MAD's energies favour large dipoles more than r²SCAN's do, so it probably exaggerates differences between layers. The slab's free faces can set its gap. The melt's height is fixed by an assumed volume for each oxide, which the added thickness mostly repeats.", "note": "This is one small glass. Its step scatters from glass to glass by 0.6 to 1.2 V, depending on the layer, so only the mean of many is a prediction. A state's shares are as our DFT code divides it among the atoms, and another division would give other shares.", "caution": "Some of these results are doubtful; see the notes after them.", "zero_of_the_shifts": "The blank only adds HfO₂ to HfO₂, which should shift nothing, yet its vacuum step lies 0.21 ± 0.05 V from that of the stack with no layer, for an unknown cause. So the zero of these shifts is unsure by about that much, and those from the blank were mostly more negative than the measured ones. This layer's mean shift is negative from the blank and positive from the stack with no layer, so the calculation doesn't show which way it moves a threshold.", "threshold_shift_of_all_cells_V": {"mean": -0.012, "standard_error": 0.068, "cells": 128, "mean_from_the_stack_with_no_layer": 0.201}, "r2SCAN": {"vacuum_step_hafnia_less_silica_eV": -1.508, "slab_gap_eV": 4.267, "highest_filled_state_shares": {"O": 0.95, "Si": 0.04, "Hf": 0.0, "Tm": 0.01}, "lowest_empty_state_shares": {"O": 0.4, "Si": 0.0, "Hf": 0.59, "Tm": 0.0}, "threshold_shift_V": 0.32, "largest_force_left_eV_per_angstrom": 0.043, "dopants": {"Tm": {"effective_coordination_number": 5.62, "oxygen_bond_angstrom": 2.233, "share_of_its_oxygens_on_Si": 0.57, "share_of_its_oxygens_on_Hf": 0.62}}, "Si_O_Si_bridges": 41, "oxygens_on_one_Si": 14, "O_O_bonds": 0}, "structure_from_the_learned_potentials": {"cell_angstrom": [10.5, 10.5, 28.0], "elements": "O O O O O O Si O O O O O Si Si O O Si O O Si O O Si Si O O O Si O Si Si O O O O O Si O O O Si O O Si Si Si O Si Si Si Si Si O O Si Si O O O O O Si O O Si O O O O O O O Hf O Hf Hf O Hf Hf Hf O Hf O O O O O O O Hf Hf O Hf Hf O O O O Hf O O O Hf O O O O Hf O O O O O Hf O O O Hf Hf Hf O Hf O O O Hf Hf O O O O O O O O O O Hf Hf O O O Hf O O Tm O O O O Tm Tm Tm O", "tags": "1101110100001111010000111111010101100110101000101111100111111001100000012111212122221221212121112122112121121112211121111222212211221222212111221111111111", "positions_angstrom": [[9.754, 5.285, 13.241], [1.758, 9.017, 14.477], [5.738, 10.232, 6.326], [6.962, 10.369, 13.487], [3.438, 7.116, 13.825], [4.468, 3.875, 12.517], [6.43, 6.566, 7.554], [0.767, 5.113, 11.191], [1.25, 0.537, 7.439], [0.655, 1.933, 5.318], [3.642, 8.702, 6.764], [6.142, 5.999, 9.076], [10.363, 4.208, 12.197], [4.797, 6.274, 9.958], [10.051, 1.317, 9.126], [6.526, 3.677, 11.093], [0.728, 7.141, 7.955], [2.205, 1.866, 9.501], [9.621, 7.134, 5.408], [8.644, 1.46, 8.293], [10.139, 5.967, 7.712], [3.02, 0.403, 5.646], [9.983, 6.42, 14.333], [5.419, 0.236, 13.959], [7.21, 7.297, 13.088], [9.167, 3.545, 11.337], [9.382, 6.959, 11.233], [2.344, 7.586, 14.897], [0.461, 9.756, 5.213], [8.212, 0.16, 12.467], [0.999, 1.764, 8.475], [4.802, 6.958, 11.42], [2.16, 6.698, 7.303], [0.927, 7.241, 9.531], [4.247, 4.731, 10.118], [4.944, 6.432, 6.84], [1.363, 0.512, 5.822], [7.808, 2.524, 9.19], [8.337, 9.259, 11.65], [7.773, 0.113, 8.067], [3.54, 0.911, 9.676], [8.379, 9.39, 5.896], [0.617, 3.116, 13.135], [7.14, 9.61, 6.954], [4.124, 10.233, 6.703], [3.674, 7.267, 7.475], [7.758, 1.364, 11.523], [10.28, 2.947, 6.303], [0.521, 6.748, 11.013], [8.558, 7.811, 12.32], [4.406, 3.24, 14.043], [7.852, 2.795, 10.782], [1.057, 1.243, 15.079], [0.056, 8.493, 7.359], [9.87, 8.713, 5.907], [4.905, 3.503, 10.957], [5.233, 1.852, 14.085], [1.4, 7.619, 11.996], [5.062, 4.458, 14.9], [9.578, 0.351, 13.267], [5.176, 1.749, 19.089], [9.252, 5.818, 6.356], [8.962, 2.128, 6.841], [4.553, 2.035, 10.39], [1.291, 2.8, 14.602], [9.746, 4.379, 5.712], [3.961, 7.389, 9.07], [6.796, 8.162, 7.617], [7.65, 5.815, 6.762], [4.055, 0.388, 8.197], [0.745, 3.134, 7.619], [3.254, 10.142, 10.56], [5.184, 6.684, 21.257], [8.551, 1.726, 19.199], [5.131, 0.73, 17.22], [8.589, 5.846, 17.355], [5.184, 2.8, 22.73], [7.085, 8.314, 18.75], [3.434, 4.096, 22.36], [0.023, 10.013, 14.83], [1.684, 2.8, 22.732], [6.936, 9.347, 22.358], [10.434, 0.317, 20.972], [6.934, 2.846, 20.776], [5.173, 4.287, 18.783], [5.187, 8.052, 22.728], [5.184, 10.492, 22.782], [1.672, 9.416, 18.992], [3.432, 2.845, 20.775], [1.562, 5.419, 16.888], [3.434, 9.346, 22.358], [8.895, 9.424, 18.715], [6.932, 4.096, 22.36], [10.41, 2.834, 18.726], [5.165, 7.23, 18.702], [10.243, 1.454, 17.315], [3.434, 0.318, 20.968], [6.943, 1.892, 17.064], [8.682, 6.682, 21.258], [10.438, 8.096, 20.771], [0.411, 9.332, 16.778], [8.615, 9.961, 15.724], [10.435, 9.344, 22.359], [1.735, 1.742, 19.15], [3.436, 5.568, 20.971], [0.858, 3.889, 15.746], [3.748, 9.811, 17.572], [1.684, 6.682, 21.256], [1.038, 6.488, 14.88], [8.882, 4.145, 18.467], [7.406, 7.484, 17.006], [8.685, 8.051, 22.729], [8.684, 10.493, 22.787], [6.898, 3.192, 18.623], [2.881, 2.98, 14.392], [8.866, 6.08, 15.4], [10.435, 2.844, 20.778], [8.457, 0.478, 17.467], [0.084, 8.265, 18.563], [3.426, 3.223, 18.625], [4.384, 9.899, 13.141], [5.186, 1.433, 21.257], [3.436, 8.095, 20.773], [1.684, 5.242, 22.783], [5.184, 5.242, 22.784], [5.215, 5.639, 16.816], [1.684, 1.432, 21.259], [8.686, 2.801, 22.733], [5.565, 6.978, 15.381], [6.911, 4.698, 17.068], [8.681, 5.242, 22.786], [6.933, 5.568, 20.97], [1.795, 6.853, 19.07], [6.938, 8.097, 20.772], [1.684, 8.05, 22.727], [6.937, 0.32, 20.97], [1.685, 10.491, 22.785], [3.258, 8.162, 18.602], [10.433, 4.096, 22.362], [5.576, 10.164, 15.489], [10.481, 6.574, 17.378], [8.627, 6.9, 19.165], [8.686, 1.433, 21.261], [10.432, 5.568, 20.972], [3.487, 1.949, 17.07], [1.801, 0.438, 17.417], [1.44, 4.161, 18.474], [2.762, 7.279, 16.5], [3.444, 4.755, 17.081], [6.559, 10.038, 18.03], [3.282, 8.59, 11.924], [7.098, 8.48, 15.099], [5.29, 6.152, 13.432], [9.574, 7.942, 13.727]]}, "structure_after_r2SCAN": {"cell_angstrom": [10.5, 10.5, 28.0], "elements": "O O O O O O Si O O O O O Si Si O O Si O O Si O O Si Si O O O Si O Si Si O O O O O Si O O O Si O O Si Si Si O Si Si Si Si Si O O Si Si O O O O O Si O O Si O O O O O O O Hf O Hf Hf O Hf Hf Hf O Hf O O O O O O O Hf Hf O Hf Hf O O O O Hf O O O Hf O O O O Hf O O O O O Hf O O O Hf Hf Hf O Hf O O O Hf Hf O O O O O O O O O O Hf Hf O O O Hf O O Tm O O O O Tm Tm Tm O", "tags": "1101110100001111010000111111010101100110101000101111100111111001100000012111212122221221212121112122112121121112211121111222212211221222212111221111111111", "positions_angstrom": [[9.664, 5.278, 13.397], [1.792, 9.01, 14.476], [5.738, 10.232, 6.326], [7.013, 10.281, 13.516], [3.398, 7.031, 13.804], [4.449, 3.804, 12.493], [6.43, 6.566, 7.554], [0.726, 5.129, 11.313], [1.25, 0.537, 7.439], [0.655, 1.933, 5.318], [3.642, 8.702, 6.764], [6.142, 5.999, 9.076], [10.306, 4.235, 12.311], [4.791, 6.268, 9.941], [10.054, 1.31, 9.119], [6.516, 3.686, 11.093], [0.728, 7.141, 7.955], [2.208, 1.866, 9.495], [9.621, 7.134, 5.408], [8.644, 1.46, 8.293], [10.139, 5.967, 7.712], [3.02, 0.403, 5.646], [9.954, 6.523, 14.357], [5.479, 0.131, 13.996], [7.226, 7.272, 13.032], [9.125, 3.568, 11.433], [9.357, 6.93, 11.205], [2.345, 7.558, 14.898], [0.461, 9.756, 5.213], [8.223, 0.144, 12.475], [0.999, 1.764, 8.475], [4.8, 6.961, 11.394], [2.16, 6.698, 7.303], [0.927, 7.198, 9.535], [4.239, 4.728, 10.112], [4.944, 6.432, 6.84], [1.363, 0.512, 5.822], [7.833, 2.52, 9.225], [8.348, 9.278, 11.597], [7.773, 0.113, 8.067], [3.542, 0.914, 9.666], [8.379, 9.39, 5.896], [0.585, 3.135, 13.214], [7.14, 9.61, 6.954], [4.124, 10.233, 6.703], [3.674, 7.267, 7.475], [7.734, 1.372, 11.575], [10.28, 2.947, 6.303], [0.497, 6.743, 11.021], [8.55, 7.826, 12.264], [4.424, 3.128, 14.003], [7.849, 2.794, 10.819], [1.06, 1.226, 15.104], [0.056, 8.493, 7.359], [9.87, 8.713, 5.907], [4.905, 3.486, 10.926], [5.262, 1.755, 14.056], [1.347, 7.647, 11.994], [5.126, 4.329, 14.852], [9.589, 0.337, 13.279], [5.247, 1.714, 19.116], [9.252, 5.818, 6.356], [8.962, 2.128, 6.841], [4.578, 2.029, 10.342], [1.31, 2.781, 14.642], [9.746, 4.379, 5.712], [3.961, 7.389, 9.07], [6.796, 8.162, 7.617], [7.65, 5.815, 6.762], [4.055, 0.388, 8.197], [0.745, 3.134, 7.619], [3.259, 10.166, 10.582], [5.237, 6.68, 21.295], [8.622, 1.66, 19.23], [5.207, 0.644, 17.248], [8.617, 5.777, 17.41], [5.236, 2.796, 22.768], [7.073, 8.205, 18.812], [3.486, 4.092, 22.398], [0.039, 9.994, 14.829], [1.737, 2.797, 22.771], [6.988, 9.344, 22.396], [10.487, 0.314, 21.01], [6.987, 2.843, 20.814], [5.346, 4.243, 18.688], [5.239, 8.049, 22.766], [5.236, 10.489, 22.82], [1.72, 9.355, 19.02], [3.485, 2.842, 20.814], [1.666, 5.398, 16.939], [3.487, 9.343, 22.396], [8.933, 9.297, 18.72], [6.984, 4.093, 22.398], [10.504, 2.789, 18.758], [5.178, 7.267, 19.058], [10.304, 1.393, 17.366], [3.487, 0.315, 21.006], [7.028, 1.758, 17.09], [8.735, 6.679, 21.296], [10.49, 8.093, 20.81], [0.446, 9.276, 16.798], [8.657, 9.849, 15.762], [10.487, 9.34, 22.397], [1.798, 1.696, 19.182], [3.488, 5.565, 21.009], [0.93, 3.873, 15.799], [3.822, 9.752, 17.637], [1.736, 6.679, 21.294], [0.999, 6.514, 14.902], [8.962, 4.101, 18.528], [7.049, 7.096, 17.168], [8.737, 8.048, 22.767], [8.736, 10.49, 22.825], [7.022, 3.089, 18.614], [2.902, 2.909, 14.383], [8.804, 6.511, 15.474], [10.488, 2.84, 20.816], [8.538, 0.365, 17.51], [0.153, 8.2, 18.565], [3.547, 3.197, 18.631], [4.433, 9.807, 13.176], [5.238, 1.43, 21.296], [3.488, 8.092, 20.812], [1.736, 5.238, 22.821], [5.236, 5.239, 22.823], [5.426, 5.432, 16.649], [1.737, 1.429, 21.298], [8.738, 2.798, 22.771], [5.61, 6.848, 15.242], [7.118, 4.452, 16.904], [8.733, 5.238, 22.824], [6.985, 5.565, 21.008], [1.85, 6.798, 19.082], [6.99, 8.093, 20.811], [1.736, 8.047, 22.765], [6.989, 0.317, 21.008], [1.738, 10.488, 22.824], [3.33, 8.107, 18.661], [10.486, 4.093, 22.4], [5.626, 10.083, 15.526], [10.512, 6.454, 17.416], [8.658, 6.832, 19.175], [8.739, 1.43, 21.299], [10.484, 5.565, 21.01], [3.575, 1.902, 17.097], [1.868, 0.378, 17.452], [1.552, 4.1, 18.488], [2.773, 7.27, 16.491], [3.568, 4.769, 17.113], [6.621, 9.926, 18.048], [3.257, 8.588, 11.94], [7.221, 8.266, 15.122], [5.262, 6.074, 13.338], [9.592, 7.999, 13.64]]}, "notes_on_the_results": {"known_limit": "Where our DFT code holds a lanthanide's 4f shell in the core, it uses pslibrary's PAW files with an added f projector. That projector was set by agreement with VASP, so a repeat in VASP isn't wholly independent. "}, "run_times": ["melt and quench of 2 cells with the learned potential PET-MAD, 64 runs (154 atoms): 1,906 to 5,126 s each on 4 vCPUs (AMD EPYC, Intel Xeon).", "r²SCAN relaxation in our DFT code, 128 runs (154 atoms): 114 to 823 s each on 16 vCPUs (AMD EPYC, Intel Xeon).", "HSE06 single point in our DFT code, 4 runs (154 atoms): 477 to 564 s each on 16 vCPUs (AMD EPYC)."]}